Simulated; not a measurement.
{"formula": "Mg2C3", "space_group": "Pnnm", "property": "doping limits", "method": {"name": "r²SCAN supercells of the charged native defects, at one k-point, corrected for their size, and set against HSE06's band edges", "program": "VASP 6.6.1, with our DFT code for the band edges and the permittivity, and pydefect 0.10.1 for the correction", "known_error": "Where two crystals' limits differed by 0.75 eV or more, the one with the lower value had reached the higher measured carrier density in 26 of 26 p-type pairs, mostly against three oxides, and 36 of 47 n-type ones, and in wide gaps the limits can be too hopeful by 0.7 eV or more."}, "notes": ["The limits are from vacancies of Mg and C; the vacancy of a whole C₃ group; interstitial Mg and C; the antisites Mg on C and C on Mg. Net charges are in brackets, with any spin. The elements' usual charges are no guide here, so each is taken with its electrons paired at growing charges of both signs, up to one that is too great for it, and beyond 4 only as far as its ions' full charges lead. One that involves only Mg keeps its usual charge, though. Unpaired electrons are tried where one of those states has a level for them. A listed state needn't be the defect's stable one anywhere in the gap, and at a high charge may include carriers that the host traps beside it. A defect that rebuilds its bonds in a way that wasn't calculated may cost less, which would make a limit too hopeful. No group was calculated as an interstitial. The supercell has 80 atoms, and its images lie 10.5 Å apart. There, at one mean-value k-point, away from Γ, VASP relaxed 84 defect structures with PBEsol, and then, with r²SCAN, each defect's best at each charge that it held. A relaxation stops, often at its first step in the second functional, once it is predicted to gain under 4 meV more in the first or 8 meV in the second, and that gain is counted. One that runs out of steps may have up to 50 meV left. The size correction (after Kumagai and Oba) uses a static permittivity of 6.7 to 14.2 by axis.", "A limit is the Fermi level at which the first of these native defects costs nothing, and says nothing of whether a dopant dissolves or is shallow.", "The remaining notes are on the crystal's structure and ground state.", "The gap in r²SCAN is typically 20 to 30% too narrow, by our tests."], "caution": "Some of these results are doubtful; see the notes after them.", "structure": {"cell": {"a": 5.264, "b": 6.401, "c": 3.718}, "sites": [["Mg", "4g", 0.3917, 0.2089, 0], ["C", "2a", 0, 0, 0], ["C", "4g", 0.207, 0.8827, 0]], "relaxed_in": "r²SCAN", "starting_structure": "a calculated one from the Materials Project"}, "values": {"host_band_gap_eV": 2.42, "p_type_limit_above_valence_band_eV": 0.43, "n_type_limit_below_conduction_band_eV": -0.34, "growth_for_these_limits": "the only one that competing phases leave"}, "ground_state": {"method": "r²SCAN", "program": "our DFT code", "energy_above_hull_meV_per_atom": 59, "magnetic_order": "none"}, "notes_on_the_results": {"notes": ["Aligned by the mean electrostatic potential, HSE06's valence-band top lies 0.37 eV below r²SCAN's, and its conduction-band bottom 0.07 eV above r²SCAN's, whose gap is 1.98 eV with the supercell's settings. The chemical potentials are bounded by the crystal's competing phases, calculated in our DFT code with r²SCAN at 0 K. Any lower form of its own formula is ignored. These energies put the crystal 59 meV per atom above its competing phases of other formulas, so it is taken as level with them, which narrows the chemical potentials' range or fixes them. No growth is in equilibrium with so unstable a crystal. Its own atoms' chemical potentials are on average 0.06 eV higher than those that are used, and one element's may be many times that, which could shift a limit either way.", "p-type limit: 0.43 eV, counted from the valence-band top into the gap. With the Fermi level there, interstitial Mg (2+) costs nothing. This is with chemical potentials, counted from the elements at 0 K, of 0.00 eV for Mg and 0.00 eV for C, in equilibrium with elemental C and elemental Mg.", "In that growth, with the Fermi level at the valence-band top, the formation energies, in the order in which the donors would pin it, are −0.87 eV for interstitial Mg (2+), −0.03 eV for the C vacancy (2+), 0.24 eV for Mg on C (4+), 0.24 eV for Mg on C (3+, spin 1/2), 0.60 eV for Mg on C (2+), 0.75 eV for the C₃ vacancy (2+), 0.94 eV for the C₃ vacancy (+, spin 1/2), 1.00 eV for the C vacancy (+, spin 1/2), 4.06 eV for interstitial C (4+), 1.07 eV for interstitial Mg (+, spin 1/2), 3.37 eV for interstitial C (3+, spin 1/2), 2.40 eV for interstitial C (2+), 3.33 eV for C on Mg (2+), 2.64 eV for interstitial C (+, spin 1/2) and 4.34 eV for C on Mg (+, spin 1/2). Where a defect costs more at a greater charge, by these energies it never takes that charge with the Fermi level in the gap. Interstitial Mg (2+) has 6 C at 2.40 to 2.44 Å and 6 Mg at 2.61 to 2.89 Å.", "n-type limit: −0.34 eV, counted from the conduction-band bottom into the gap, and so inside the band. Only with the Fermi level there would the Mg vacancy (2−) cost nothing. In a gap this wide, the error in that edge leaves it open whether n-type doping is hindered. This is in the same growth.", "In that growth, with the Fermi level at the conduction-band bottom, the formation energies, in the order in which the acceptors would pin it, are 0.68 eV for the Mg vacancy (2−), 3.30 eV for the C vacancy (3−, spin 1/2), 4.52 eV for the C vacancy (4−), 2.47 eV for the C vacancy (2−), 3.00 eV for interstitial C (2−), 6.15 eV for C on Mg (4−), 6.34 eV for interstitial C (4−), 4.86 eV for C on Mg (3−, spin 1/2), 5.40 eV for interstitial C (3−, spin 1/2), 1.96 eV for the C₃ vacancy (−, spin 1/2), 2.06 eV for the C vacancy (−, spin 1/2), 4.12 eV for Mg on C (2−), 4.14 eV for C on Mg (2−), 2.34 eV for the Mg vacancy (−, spin 1/2), 2.90 eV for interstitial C (−, spin 1/2), 4.35 eV for Mg on C (−, spin 1/2) and 5.20 eV for C on Mg (−, spin 1/2). Where a defect costs more at a greater charge, by these energies it never takes that charge with the Fermi level in the gap. Around the Mg vacancy (2−), its 5 nearest C (at first 2.19 to 2.46 Å away) move by up to 0.3 Å outwards.", "HSE06 often falls short in a gap this wide. DD-RSH-CAM, a hybrid whose exact exchange follows the crystal's screening in r²SCAN, puts the band edges 3.0 eV apart, by our DFT code and without spin–orbit coupling. With its edges in place of HSE06's, the same defects would give a p-type limit of 0.69 eV and an n-type limit of −0.06 eV. In our tests on four oxides and nitrides, published n-type limits lay within about 0.2 eV of DD-RSH-CAM's, and three p-type ones between the two hybrids'.", "The C vacancy (4+), the C vacancy (3+), the C₃ vacancy (4+), the C₃ vacancy (3+), Mg on C (6+), Mg on C (5+), C on Mg (4+) and C on Mg (3+) are left out, since each doesn't hold that charge here, and takes electrons from the valence band or from distant atoms. The C₃ vacancy (2−), Mg on C (4−), Mg on C (3−), C on Mg (6−) and C on Mg (5−) are left out, since each doesn't hold that charge here, and gives electrons to the conduction band or to distant atoms. Whether a defect holds a charge was tested only in PBEsol or r²SCAN, so a state that is left out might be held with the Fermi level between r²SCAN's band edge and HSE06's. The n-type limit lies beyond r²SCAN's own band edge, so such a state could pin the Fermi level sooner. A hole or an electron in a wide orbital that is made of a band's own states is taken to move with that band's edge from r²SCAN to HSE06. The formation energies above include that change, which is 0.07 eV for interstitial Mg (+, spin 1/2), 0.37 eV for the Mg vacancy (−, spin 1/2), 0.07 eV for the C₃ vacancy (−, spin 1/2) and 0.28 eV for C on Mg (4−)."]}, "run_times": {"this_property": ["Our DFT code, r²SCAN single point (10 atoms, 72 k-points): 3 s on 4 vCPUs (AMD EPYC 9R45).", "Our DFT code, HSE06 single point with band energies (10 atoms, 90 k-points, bands at 3 k-points): 19 s on 16 vCPUs (AMD EPYC).", "Our DFT code, r²SCAN single point with band energies (10 atoms, 192 k-points, bands at 4 k-points): 8 s on 4 vCPUs (Intel Xeon Platinum 8259CL).", "Our DFT code, r²SCAN DFPT Γ-point phonons, permittivity and Born charges with their ground state (10 atoms, 120 k-points, further k-points of its own for the field's response): 36 s on 4 vCPUs (AMD EPYC).", "pydefect, finite-size charge corrections, 116 runs: 2 to 3 s each on 4 vCPUs, summing to 4.3 min.", "Our DFT code, r²SCAN DFPT permittivity and Born charges with their ground state (10 atoms, 120 k-points, further k-points of its own for the field's response): 8 s on 16 vCPUs (AMD EPYC).", "Our DFT code, RPA@r²SCAN dielectric matrix at one q-point with its ground state (10 atoms, 4 k-points, 1,124 empty bands, 150 eV screening cutoff): 13 s on 16 vCPUs (AMD EPYC).", "Our DFT code, DD-RSH-CAM single point (10 atoms, 90 k-points): 23 s on 16 vCPUs (AMD EPYC).", "Our DFT code, DD-RSH-CAM's screened stand-in single point with band energies (10 atoms, 90 k-points, bands at 3 k-points): 57 s on 16 vCPUs (Intel Xeon).", "Its runs, timed or not, include those on the perfect crystal, and any on an element, but not those behind its hull of competing phases."]}}